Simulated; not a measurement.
{"formula": "Cr5S4", "space_group": "I4/m", "property": "electric field gradients and quadrupole couplings", "method": {"name": "r²SCAN", "program": "dft", "known_error": "In our tests on 74 crystals, none a known magnet or with a U, 83 quadrupole couplings lay typically 10% from the measured ones, but small ones can be far off, and in four salts with nearly degenerate d orbitals Fe's Mössbauer splittings were mostly 1.6 to 3 times too large."}, "notes": ["The gradients are for atoms at rest. Vzz is the tensor's principal value of largest size. A coupling is the size of eQVzz/h, for the isotope's tabulated quadrupole moment Q (Stone, IAEA, INDC(NDS)-0833, 2021). A site's number counts its element's sites in the structure's order.", "The gradients are those of the magnetic state, whose order, uneven filling of the orbitals or slight distortion can give a site a gradient or an asymmetry that the structure's symmetry forbids. Where it makes a site's atoms differ, the largest is given. An NQR line leaves out the hyperfine field of that order, which would split it.", "The remaining notes are on the crystal's structure and ground state.", "r²SCAN can give a metal moments that are too large, or that the real one lacks, and can choose the wrong order.", "r²SCAN's large moments on Cr made several metals' volumes over 5% too large in our tests.", "r²SCAN puts the magnetic metals Cr, Fe and Co too low in energy beside many of their compounds, so this crystal's energy above the hull may be too high."], "caution": "Some of these results are doubtful; see the notes after them.", "structure": {"cell": {"a": 9.192, "c": 3.505}, "sites": [["Cr", "2a", 0, 0, 0], ["Cr", "8h", 0.2954, 0.3795, 0], ["S", "8h", 0.0627, 0.2548, 0]], "relaxed_in": "r²SCAN", "starting_structure": "a calculated one from the Open Quantum Materials Database"}, "values": {"sites": {"Cr1": {"Vzz_1e21_V_per_m2": -3.43, "asymmetry": 0.0, "isotope": "53Cr", "quadrupole_coupling_size_MHz": 12.4, "highest_NQR_line_MHz": 6.22}, "Cr2": {"Vzz_1e21_V_per_m2": -3.17, "asymmetry": 0.31, "isotope": "53Cr", "quadrupole_coupling_size_MHz": 11.5, "highest_NQR_line_MHz": 5.84}, "S": {"Vzz_1e21_V_per_m2": -1.27, "asymmetry": 0.77, "Vzz_axis": "at right angles to c", "isotope": "33S", "quadrupole_coupling_size_MHz": 2.14, "highest_NQR_line_MHz": 1.17}}}, "ground_state": {"method": "r²SCAN", "program": "dft", "energy_above_hull_meV_per_atom": 65, "magnetic_order": "antiferromagnetic"}, "notes_on_the_results": {"notes": ["By Löwdin's projections, S's p orbital along the axis of Vzz holds 1.61 electrons, and the two across it 1.57 each on average. These counts move charge from anions to cations, so they compare only between sites with like neighbours, and to about 0.03 electron. In our tests an imbalance of under 0.2 electron followed the gradient poorly.", "At Cr1 and Cr2, a coarser mesh of k-points may change the gradient by up to a quarter, or by 0.04 × 10²¹ V/m² where it is small."]}, "run_times": {"this_property": ["r²SCAN single point with electric field gradients, 2 runs (18 atoms, spin-polarised): 33 s (288 k-points) and 89 s (600 k-points) on 16 vCPUs (AMD EPYC).", "r²SCAN single point (18 atoms, 288 k-points, spin-polarised): 47 s on 16 vCPUs (AMD EPYC).", "Together these used 45 vCPU-minutes."]}}